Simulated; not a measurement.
{"formula": "Sr2MnHfS5", "space_group": "Cmc2_1", "property": "magnetic ordering temperature, exchange couplings and magnons", "method": {"name": "r²SCAN linear response, with a classical Monte Carlo", "program": "The DFT code and UppASD 6.0.2"}, "notes": ["The spins are turned slightly, with all the electrons free to relax, and the energy is mapped on E = −Σ J e·e over pairs of unit vectors, so a positive J favours parallel spins.", "The magnons are from linear spin-wave theory without anisotropy.", "The Curie–Weiss temperature is much rougher than an ordering temperature, and can have the wrong sign where couplings compete.", "A coupling's neighbours are the number of such pairs that an atom of its first site has, on average.", "With the same couplings, quantum spins S would have mean-field and Curie–Weiss temperatures (S + 1)/S times as large as these classical ones.", "An element's sites are numbered as they come in the structure.", "The values leave out spin–orbit coupling.", "The remaining notes are on the crystal's structure and ground state.", "r²SCAN can choose the wrong magnetic order, or give one to a crystal that really has none."], "caution": "Some of these results are doubtful; see the notes after them.", "structure": {"cell": {"a": 3.903, "b": 17.074, "c": 12.56}, "sites": [["Sr", "4a", 0, 0.1006, 0], ["Sr", "4a", 0, 0.1276, 0.3618], ["Mn", "4a", 0, 0.4412, 0.2281], ["Hf", "4a", 0, 0.2136, 0.6496], ["S", "4a", 0, 0.0641, 0.6208], ["S", "4a", 0, 0.2787, 0.0122], ["S", "4a", 0, 0.302, 0.286], ["S", "4a", 0, 0.3579, 0.6728], ["S", "4a", 0, 0.5009, 0.3945]], "relaxed_in": "r²SCAN", "starting_structure": "a calculated one from the Alexandria database"}, "values": {"neel_temperature_K": 41, "mean_field_temperature_K": 243, "curie_weiss_temperature_K": -248, "model_keeps_the_order": true, "magnon_bandwidth_meV": 26, "fastest_magnon_speed_km_per_s": 15, "slowest_magnon_speed_km_per_s": 0.36, "mean_spins_with_what_they_induce_μB": {"Mn": 4.92}, "chief_couplings": [{"pair": "Mn–Mn", "distance_Å": 3.9, "neighbours": 2, "spins": "opposed", "J_meV": -30.0}, {"pair": "Mn–Mn", "distance_Å": 7.66, "neighbours": 4, "spins": "opposed", "J_meV": -0.7}, {"pair": "Mn–Mn", "distance_Å": 8.76, "neighbours": 4, "spins": "half opposed", "J_meV": -0.41}]}, "ground_state": {"method": "r²SCAN", "program": "dft", "energy_above_hull_meV_per_atom": 24, "magnetic_order": "antiferromagnetic"}, "notes_on_the_results": {"notes": ["In this calculation it is an insulator. The moment on S5 (0.10 μB) counts as induced, and not as a spin. Induced moments are by Hirshfeld's partitioning.", "All of one atom's couplings add up to: Mn +62.9 meV. In such a sum each counts as positive where it favours this order. The model fades them out between 7 and 14 Å, and each sum is of the faded ones, though the chief couplings are given whole. In the model, parallel spins lie 63 meV per spin above this order, with the structure held.", "This order isn't quite stable in the model, but cooling it in UppASD finds nothing that is lower by a thousandth of its energy.", "In one direction its order has next to no stiffness, since its layers or chains are hardly coupled or since couplings cancel, and a lone layer or chain of such spins never quite orders. So the Monte Carlo's figure is only an estimate: the temperature at which the order spreads across the finite sample that was simulated, or across one of its layers. Whether and where the real crystal orders would depend on its anisotropy and on quantum fluctuations, which are left out.", "The response is on a k-mesh of 24 points, with a smearing of 0.05 eV.", "For Cr, Mn, Fe and Ni, r²SCAN's couplings are usually too strong (judging by Alaei et al., arXiv:2504.15764). Classical spins order too low, which partly hides that in the temperature.", "The remaining notes are on the crystal's structure and ground state.", "Without a U, the gap in r²SCAN of a compound with moments on an open d shell can be several times too narrow."]}, "run_times": {"this_property": ["r²SCAN single point (36 atoms, 24 k-points, spin-polarised, light settings): 38 s on 16 vCPUs (AMD EPYC).", "r²SCAN single point with exchange couplings (36 atoms, 24 k-points, spin-polarised): 7.3 min on 16 vCPUs (Intel Xeon).", "UppASD, classical Heisenberg Monte Carlo temperature scan with the model's ground state and spin waves (4 spins and 116 couplings per cell, supercells of some thousands of spins): 1.8 min on 2 vCPUs (AMD EPYC).", "UppASD, classical Heisenberg Monte Carlo temperature scan with the model's ground state and spin waves, repeated with runs 16 times as long (4 spins and 116 couplings per cell, supercells of some thousands of spins): 8.6 min on 4 vCPUs (AMD EPYC).", "Together these used 2.8 vCPU-hours."]}}